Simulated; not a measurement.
{"title": "Diffusion of Ru through W₂C, by W vacancies", "series": ["Guests in W₂C, on the W site", "Ru in conducting carbides, on a metal's site"], "method": "Plane-wave PAW DFT in our DFT code, in a neutral periodic cell of the ideal crystal, of fixed size, at 0 K, with no zero-point energy or spin–orbit coupling. The learned potential PET-OMat-S 1.0 proposed starting structures, and gives none of the values. r²SCAN relaxed them with quicker settings: a 2×2×2 k-mesh, a smearing of 0.2 eV, coarser grids, larger cores for a host's late metals, and plane waves that fade out around 390 eV. r²SCAN's energies are single points at those structures, on a 6×6×6 mesh (interpolated from a coarser one) with that cutoff at 450 eV and a search for lower electronic and magnetic states, and are extrapolated from a smearing of 0.1 eV to none. PBEsol, RPBE and optB86b-vdW gave single points on the coarse mesh, with spin only where r²SCAN has moments and with those structures stretched to each one's own lattice, and take r²SCAN's correction for the mesh. HSE06 did likewise at r²SCAN's lattice, for r²SCAN's lowest form and highest saddle alone, though a hybrid on so coarse a mesh is unreliable in a conductor.", "search": "The potential found 25 forms and tried 93 paths between them. r²SCAN then made 19 relaxations, screened the saddles that could matter by single points, and made 19 climbing-image elastic bands, from bent starts. No saddle's vibrations were calculated. The search allows one vacancy, within 5.3 Å of the guest, and at most one host atom on a wrong site, so it leaves out clusters of vacancies. This is diffusion through the perfect lattice, while in a real film grain boundaries are often much faster.", "definitions": "The migration barrier is the highest saddle of the lowest path found on which the guest can travel without end, over the defect's lowest form. The pair has to travel as a whole, so the vacancy must also get round the guest, or leave it and come back. A binding energy is positive where the two attract. The activation energies are the highest saddle over the lone guest on its site, with and without the cost of making the vacancy, and hold at low temperature while few guests are paired. But where a vacancy costs less than the binding energy, most guests on these sites are paired in equilibrium, so the one with equilibrium vacancies counts from the pair, and equals the migration barrier. Clusters aren't allowed for. A guest that prefers another sort of site has to pay that difference too. A removed host atom goes to a reservoir at either of two limits. Each is where the host meets that pure element (body-centred cubic W; diamond) or, if that comes first, where the other element's vacancies cost nothing. Each method has its own limits, which are named as in r²SCAN. These are outer bounds, which ignore antisites, the host's other compounds and any that the guest would form. A relaxation volume is by how much the defect would swell the crystal at a fixed shape (which the bulk modulus also assumes), and directions are on the conventional cell's three axes.", "known_errors": "Against measurements, the main method's activation energies with equilibrium vacancies, taken at a pure element's chemical potential or midway between the two and not at these records' narrower limits, were 51% off on average (2.25 eV, and at worst 101% too high, for Mo in MoSi₂) for 10 cases in TiC, ZrC, NbC, NiAl, MoSi₂, TiSi₂, CoSi₂ and TiN, and 9 were too high. That misses our mark for the values. The other functionals erred alike. The cell's size and the search's limits explain a part. The rest, which wasn't tested, is probably that real samples are off stoichiometry, and diffuse by clusters of defects or along boundaries. So diffusion in a real film may be many decades faster. The barrier wasn't checked apart from the other terms. In tests, a final mesh 1.6 times as dense moved 9 barriers by 0.01 eV on average (0.4% of their size, and 0.03 eV at most), and 21 vacancies' formation energies by 0.03 eV on average (1.4% of their size, and 0.13 eV at most). Cells of twice the size moved 14 barriers by 0.09 eV on average (3.0% of their size, and 0.39 eV at most), and 12 vacancies' formation energies by 0.07 eV on average (2.3% of their size, and 0.29 eV at most). VASP in our DFT code's place moved 7 barriers by 0.01 eV on average (0.3% of their size, and 0.02 eV at most), and 4 vacancies' formation energies by 0.01 eV on average (0.3% of their size, and 0.02 eV at most). The search can miss a lower path or form. Of 53 routes that a test searched again, twice as hard and with other potentials, 4 ended with a saddle or a resting form over 0.1 eV lower, and 2 with one that much higher, by up to 23% of the barrier. Binding energies are less sure in proportion. The denser mesh moved 7 of them by 0.03 eV on average (9% of their size, and 0.06 eV at most), and the larger cells moved 10 by 0.04 eV (10%, and 0.14 eV at most).", "host": {"name": "W₂C", "structure": "ε-Fe₂N type, a hexagonal metal with half its octahedral holes filled", "space_group": "P-31m (162)", "r²SCAN lattice constants, Å": [5.226, 5.226, 4.745], "r²SCAN bulk modulus, GPa": 352, "supercell": "108 sites, at least 11.48 Å from their images", "formation energy, eV per atom": {"r²SCAN": -0.03, "PBEsol": -0.08, "RPBE": -0.05, "optB86b-vdW": -0.07}, "r²SCAN mean Bader charges, e": {"W": 0.89, "C": -1.78}, "r²SCAN chemical potentials, in eV from the pure elements'": {"W-rich": {"W": 0.0, "C": -0.08}, "C-rich": {"W": -0.04, "C": 0.0}}}, "values": {"migration barrier, eV": {"r²SCAN": 3.02, "PBEsol": 2.98, "RPBE": 2.94, "optB86b-vdW": 2.88, "HSE06": 3.18}, "vacancy's formation energy, eV": {"against pure W": {"r²SCAN": 1.42, "PBEsol": 1.89, "RPBE": 1.39, "optB86b-vdW": 1.72}, "W-rich": {"r²SCAN": 1.42, "PBEsol": 1.87, "RPBE": 1.37, "optB86b-vdW": 1.7}, "C-rich": {"r²SCAN": 1.38, "PBEsol": 1.76, "RPBE": 1.31, "optB86b-vdW": 1.62}}, "activation energy with equilibrium vacancies, eV": {"W-rich": {"r²SCAN": 4.02, "PBEsol": 4.47, "RPBE": 3.94, "optB86b-vdW": 4.22}, "C-rich": {"r²SCAN": 3.98, "PBEsol": 4.36, "RPBE": 3.89, "optB86b-vdW": 4.14}}, "binding energy of the lowest pair, eV": {"r²SCAN": 0.42, "PBEsol": 0.38, "RPBE": 0.37, "optB86b-vdW": 0.37}, "activation energy at a fixed concentration of vacancies, eV": {"r²SCAN": 2.6, "PBEsol": 2.6, "RPBE": 2.57, "optB86b-vdW": 2.52}, "r²SCAN binding energy of a pair 5.2 Å apart, partly with the quicker settings, eV": -0.03, "the path's highest hop that moves the guest": {"in which": "the guest moves 3.02 Å", "its top over the lowest pair, eV": {"r²SCAN": 2.34, "PBEsol": 2.39, "RPBE": 2.33, "optB86b-vdW": 2.28}}, "directions": "That barrier is for travel along [0 0 1] or any equivalent. A vacancy that goes further than 5.3 Å from the guest wasn't tried, and might open more directions at that barrier.", "migration barrier in all three dimensions (an upper bound), eV": {"r²SCAN": 3.18, "PBEsol": 3.25, "RPBE": 3.11, "optB86b-vdW": 3.1}, "agreement": "r²SCAN, PBEsol, RPBE and optB86b-vdW put the migration barrier from 2.88 to 3.02 eV, a spread of 5% of r²SCAN's value."}, "rates": {"about": "Each is log₁₀ of a rate in s⁻¹, as ν exp(−E/kT) with that functional's energy. ν is 2.7 THz, the frequency in a sine-shaped well of the limiting hop's r²SCAN height, length and mass. That leaves out the entropy and the number of equivalent hops, which can add two or more decades, and an error of 0.1 eV is 0.75 decades at 400 °C.", "one pair's passages over the highest saddle": {"100 °C": {"r²SCAN": -28.4, "PBEsol": -27.8, "RPBE": -27.3, "optB86b-vdW": -26.5}, "400 °C": {"r²SCAN": -10.2, "PBEsol": -9.9, "RPBE": -9.6, "optB86b-vdW": -9.2}, "800 °C": {"r²SCAN": -1.8, "PBEsol": -1.6, "RPBE": -1.4, "optB86b-vdW": -1.1}}}, "the lowest form, in r²SCAN": {"form": "The guest is on a site of W, 0.19 Å from its centre. Empty site: W (3.1 Å from the guest).", "guest's nearest atoms' distances, Å": {"C": [2.05, 2.09, 2.09]}, "guest's Bader charge, e": 0.07, "guest's Bader volume, Å³": 15.8, "guest's moment, μB": 0.0, "relaxation volume, Å³": -5.2, "atoms around the guest (x y z from it, Å)": "C -0.76 -1.32 1.36; C -0.79 1.62 -1.05; C 1.80 0.12 -1.05; W -2.49 -1.38 0.14; W 0.05 -2.84 0.14; W -1.70 0.17 -2.31; W 1.00 -1.39 -2.31; W 0.95 1.65 -2.23; W -2.47 1.62 0.16; W 2.64 -1.34 0.16; W -1.66 0.18 2.49; W 0.99 -1.34 2.49; W 0.13 3.13 0.14; W 2.64 1.67 0.14"}, "the highest saddle, in r²SCAN": {"on a hop in which": "an atom of W moves 3.0 Å", "that atom's nearest atoms' distances, Å": {"C": [2.06, 2.07, 2.39, 2.66], "Ru": [2.58], "W": [2.67]}, "guest's nearest atoms' distances, Å": {"C": [2.07, 2.14, 2.2], "W": [2.58]}, "guest's Bader charge, e": -0.06, "guest's Bader volume, Å³": 14.4, "guest's moment, μB": 0.0, "relaxation volume, Å³": -4.4, "atoms around the guest (x y z from it, Å)": "C 1.55 -0.10 -1.36; C -1.15 -1.59 0.85; C -1.14 1.27 -1.38; W -2.12 -1.16 -0.92; W 0.58 -1.60 2.19; W 0.69 1.51 2.27; W 2.43 1.45 -0.18; W 2.37 -1.59 -0.14; W -0.28 2.86 -0.14; W -2.03 -0.17 2.10; W 0.64 1.43 -2.49; W 0.58 -1.57 -2.51; W -0.19 -3.22 -0.08; W -2.90 1.48 -0.28; C 1.50 2.93 0.98"}, "path": {"about": "Energies here are r²SCAN's with the quicker settings, over form A, which is the lowest with the final ones. These hops can be repeated without end, and each round advances the guest by 4.75 Å along [0 0 1] on average.", "forms": {"A": {"energy, eV": 0.0, "form": "The guest is on a site of W, 0.19 Å from its centre. Empty site: W (3.1 Å from the guest)."}, "B": {"energy, eV": 0.12, "form": "The guest is on a site of W, 0.13 Å from its centre. Empty site: W (4.1 Å from the guest)."}, "C": {"energy, eV": 0.47, "form": "The guest is on a site of W, 0.05 Å from its centre. Empty site: W (3.0 Å from the guest)."}, "D": {"energy, eV": 0.44, "form": "The guest is on a site of W, 0.13 Å from its centre. Empty site: W (3.0 Å from the guest)."}, "E": {"energy, eV": 0.41, "form": "The guest is on a site of W, 0.15 Å from its centre. Empty site: W (2.9 Å from the guest)."}}, "hops": [{"from": "B", "to": "C", "in which": "an atom of W moves 2.79 Å", "top, eV": 2.36}, {"from": "C", "to": "D", "in which": "an atom of W moves 3.0 Å", "top, eV": 2.99}, {"from": "D", "to": "D", "in which": "the guest moves 3.02 Å", "top, eV": 2.34}, {"from": "D", "to": "C", "in which": "an atom of W moves 3.0 Å", "top, eV": 2.99}, {"from": "C", "to": "E", "in which": "an atom of W moves 2.79 Å", "top, eV": 2.43}, {"from": "E", "to": "E", "in which": "the guest moves 2.82 Å", "top, eV": 1.69}, {"from": "E", "to": "C", "in which": "an atom of W moves 2.79 Å", "top, eV": 2.43}, {"from": "C", "to": "B", "in which": "an atom of W moves 2.79 Å", "top, eV": 2.36}]}, "run_times": ["r²SCAN relaxation of the perfect supercell, in our DFT code (108 atoms): 67 s on 16 vCPUs (AMD EPYC).", "r²SCAN single points at the full cutoff, on the fine mesh with a search for lower electronic states, and on the coarse mesh, in our DFT code, 7 runs (107 to 108 atoms): 309 to 1,160 s each on 32 vCPUs (AMD EPYC, Intel Xeon).", "single points in PBEsol, RPBE, optB86b-vdW, in our DFT code, 4 runs (107 to 108 atoms): 104 to 621 s each on 8 vCPUs (AMD EPYC).", "relaxations of a reference crystal or molecule in each functional, in our DFT code, 8 runs (1 to 9 atoms): 5 to 50 s each on 8 vCPUs (AMD EPYC).", "a search for forms and paths with the learned potential PET-OMat-S 1.0, which only proposes structures (107 atoms): 919 s on 8 vCPUs (AMD EPYC).", "a stretch of the search for the lowest path, which is many r²SCAN relaxations and elastic bands, in our DFT code, 4 runs (107 atoms): 1,095 to 3,140 s each on 16 vCPUs (AMD EPYC, Intel Xeon).", "single points in HSE06, in our DFT code (107 atoms): 53 s on one H200.", "a search for single sites' forms with the learned potential PET-OMat-S 1.0, which only proposes structures, 2 runs (107 to 108 atoms): 58 to 412 s each on 4 vCPUs (AMD EPYC).", "r²SCAN relaxations of one site, in our DFT code, 2 runs (107 to 108 atoms): 267 to 577 s each on 8 vCPUs (AMD EPYC)."]}